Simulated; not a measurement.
{"formula": "TlYCrBr6", "space_group": "C2", "property": "band gap", "method": {"name": "HSE06, without phonons or spin–orbit coupling, but for the values that name the coupling", "program": "dft", "known_error": "In our tests on 44 magnetic insulators of 3d metals, HSE06 missed the measured gap, mostly an edge of absorption, by 0.7 eV on average, and was usually too wide."}, "notes": ["The least direct gap is taken within one spin.", "HSE06's band edges were sought on its k-mesh, at points where the ground state's bands lie at or near their edges, and where its own levels pointed to a narrower gap. So a place that symmetry doesn't fix is usually taken from those bands, and is only rough.", "Excitations within a partly filled d shell can absorb light far below this gap.", "That is with the moments along c, and is only an estimate, since a magnet's band edges may be other states in the two methods.", "Coordinates of k are in the reciprocal axes of the conventional cell.", "The remaining notes are on the crystal's structure and ground state.", "r²SCAN+U+rVV10 can choose the wrong magnetic order, or give one to a crystal that really has none.", "With a U, an order of the d orbitals can distort a crystal far more than it really does."], "caution": "The crystal's structure or ground state is in some doubt; see the notes after the results.", "values": {"band_gap_eV": 2.89, "gap_type": "indirect, but nearly direct", "valence_top_at": "near k = (0.21, 0.04, −0.37)", "conduction_bottom_at": "near k = (0.28, 1, −0.43)", "least_direct_gap_eV": 2.91, "least_direct_gap_at": "near k = (0.32, 0, −0.23)", "band_gap_with_spin_orbit_eV": 2.87, "sizes_of_the_largest_moments_within_atomic_spheres_μB": {"Cr": 3.58}}, "structure": {"cell": {"a": 7.278, "b": 11.855, "c": 7.02, "beta": 93.42}, "sites": [["Tl", "2a", 0, 0, 0], ["Y", "2b", 0, 0.3302, 0.5], ["Cr", "2b", 0, 0.6707, 0.5], ["Br", "4c", 0.1233, 0.5156, 0.7267], ["Br", "4c", 0.1784, 0.8197, 0.7042], ["Br", "4c", 0.1897, 0.1897, 0.7512]], "relaxed_in": "r²SCAN+U+rVV10 (U = 1 eV on Cr)", "starting_structure": "a calculated one from the Alexandria database"}, "ground_state": {"method": "r²SCAN+U+rVV10", "program": "dft", "energy_above_hull_meV_per_atom": 44, "band_gap_eV": 1.4, "band_gap_with_spin_orbit_eV": 1.37, "magnetic_order": "ferromagnetic", "kind_of_order_is_decided_in_this_method": false}, "notes_on_the_results": {"notes": ["Both edges belong to the majority spin.", "The gap with spin–orbit coupling is HSE06's, less the 0.02 eV that the coupling takes from the gap in r²SCAN+U+rVV10 on this structure.", "The remaining notes are on the crystal's structure and ground state.", "The crystal's relaxation began in space group P312 with 9 atoms in the primitive cell, and didn't keep that symmetry.", "The magnetic order is undecided, since the lowest states are too close to rank with confidence.", "The gap depends on the order: in r²SCAN+U+rVV10 and on the same k-points, another state, with opposed spins and no net moment, has a gap that is 0.11 eV wider."]}, "run_times": {"this_property": ["HSE06 single point with band energies (9 atoms, 3×3×3 k-mesh, bands at 9 k-points, spin-polarised): 55 s on 16 vCPUs (Intel Xeon)."]}}